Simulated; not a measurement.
{"formula": "Zr2FePdBi2", "space_group": "I-42d", "property": "surface energy and band edges", "of": {"face": "(1 1 0)", "termination": "Zr2FePdBi2, with Zr2FePdBi2 at 2.25 Å beneath it as cut"}, "method": {"name": "r²SCAN on a slab, with HSE06 for the band edges that are marked so", "program": "dft", "known_error": "In our tests on ten faces, ionisation energies were on average 0.4 eV off in HSE06 and 0.8 in r²SCAN, and up to 1.1 and 1.7 too low (MgO), and seven faces' affinities 0.3 and 0.4 eV off on average, and up to 0.9 and 1.2; the surface energy is untested."}, "notes": ["The slab has no spin, so any moment that Fe would take up at the face is left out.", "The band edges are the crystal's own, and leave out the face's states in the gap.", "The slab is bare and stoichiometric. A learned potential (PET-OMat) chose its cut and starting positions, from which r²SCAN relaxed it, with its middle held. A reconstruction may have been missed.", "The remaining notes are on the crystal's structure and ground state.", "r²SCAN puts the magnetic metals Cr, Fe and Co too low in energy beside many of their compounds, so one that has been made can seem unstable, most of all where that element is among its competing phases."], "caution": "The crystal's structure or ground state is in some doubt; see the notes after the results.", "structure": {"cell": {"a": 6.357, "c": 12.594}, "sites": [["Zr", "8d", 0.2371, 0.25, 0.125], ["Fe", "4a", 0, 0, 0], ["Pd", "4b", 0, 0, 0.5], ["Bi", "8d", 0.7626, 0.25, 0.125]], "relaxed_in": "r²SCAN", "starting_structure": "a calculated one from the Open Quantum Materials Database", "slab": {"atoms": 60, "thickness_A": 22.5, "surface_cell": {"a": 7.74, "b": 7.74, "gamma": 109.0}}}, "values": {"surface_energy_J_per_m2": 1.37, "ionisation_energy_eV": 4.04, "electron_affinity_eV": 3.25, "ionisation_energy_hse06_eV": 4.17, "electron_affinity_hse06_eV": 3.13, "gap_at_face_eV": 0.31, "empty_surface_states_below_conduction_bottom_eV": 0.47, "tensile_surface_stress_averaged_over_directions_N_per_m": 1.5, "outer_atoms_move_out_from_slab_middle_A": {"Zr": -0.18, "Bi": 0.27, "Pd": -0.07, "Fe": -0.25}}, "ground_state": {"method": "r²SCAN", "program": "dft", "energy_above_hull_meV_per_atom": 54, "magnetic_order": "none"}, "notes_on_the_results": {"notes": ["The cut breaks 14.1 Zr–Bi (3.02 to 3.34 Å), 3.5 Fe–Bi (2.70 Å), 3.5 Pd–Bi (2.79 Å), 3.5 Zr–Fe (2.70 Å) and 3.5 Zr–Pd (2.79 Å) bonds per nm², for the two new faces together.", "The values leave out spin–orbit coupling, which takes the crystal's gap from 0.78 to 0.76 eV, and can move both band edges.", "The remaining notes are on the crystal's structure and ground state.", "Spin–orbit coupling narrows the gap in r²SCAN little, if at all. In our tests on such compounds of Pb, Bi or Po, that gap was typically 20 to 30% narrower than HSE06's, which may itself be too wide."]}, "run_times": {"this_property": ["The learned potential PET-OMat, first guess at the structure, which DFT may not use (12 atoms): 7 s on 4 vCPUs (AMD EPYC).", "The learned potential PET-OMat, screening and relaxations of candidate slabs, 4 runs (at most 128 atoms): from 31 s (1 face) to 4.0 min (12 faces) on 16 vCPUs (AMD EPYC), summing to 6.7 min.", "r²SCAN relaxation in a fixed cell, 16 runs (cell with vacuum): from 25 s (24 atoms, 16 k-points, 6 steps) to 8.0 min (72 atoms, 20 k-points, 5 steps) on 16 vCPUs, summing to 35 min.", "r²SCAN single point, 28 runs: from 24 s (24 atoms, 12 k-points, cell with vacuum) to 9.8 min (72 atoms, 35 k-points, cell with vacuum) on 16 vCPUs, summing to 68 min.", "r²SCAN single point, 6 runs: from 48 s (12 atoms, 128 k-points) to 2.0 min (24 atoms, 16 k-points, cell with vacuum) on 4 vCPUs (Intel Xeon), summing to 8.9 min.", "r²SCAN single point with band energies, 3 runs (cell with vacuum): from 3.1 min (72 atoms, 10 k-points, bands at 14 k-points) to 8.1 min (72 atoms, 35 k-points, bands at 17 k-points) on 16 vCPUs (Intel Xeon), summing to 16 min.", "r²SCAN single point with band energies (12 atoms, 75 k-points, bands at 1 k-point): 28 s on 4 vCPUs (Intel Xeon).", "HSE06 single point with band energies (12 atoms, 75 k-points, bands at 3 k-points): 66 s on 16 vCPUs (Intel Xeon).", "HSE06 single point, 6 runs (cell with vacuum): from 3.9 min (24 atoms, 16 k-points) to 9.5 min (48 atoms, 6 k-points) on 16 vCPUs (Intel Xeon), summing to 40 min.", "Together these used 45 vCPU-hours.", "These runs were for 6 cuts of its faces together."]}}